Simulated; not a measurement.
{"material": "amorphous Fe₆₄B₂₈W₈", "nominal_atomic_percent": {"B": 28.0, "Fe": 64.0, "W": 8.0}, "how_its_cells_were_made": "The learned potential PET-OMat-S 1.0 cooled 4 melts of about 100 atoms (starting temperature 3300 to 3600 K) at 92 to 99 K/ps, with its pressure corrected to DFT's, to 45% of their starting temperature, and then to 300 K in a few ps. VASP, in r²SCAN at one k-point, with collinear spin from a ferromagnetic start, then relaxed each glass's atoms and volume at 0 K. So fast a quench leaves more disorder than a real glass has, and the composition may really crystallise or unmix.", "cell": "Number 2 of 4. One cell's values scatter about the glass's.", "atoms_in_the_cell": {"B": 28, "Fe": 64, "W": 8}, "structure": {"method": "A learned potential's quench, relaxed in r²SCAN by VASP.", "cubic_cell_side_angstrom": 10.115, "positions_angstrom": {"B": [[2.9, 1.3, 2.26], [1.52, 1.26, 6.68], [8.98, 0.14, 8.54], [8.17, 1.96, 5.8], [6.96, 1.22, 4.42], [4.14, 5.38, 8.96], [6.44, 0.06, 0.19], [8.97, 8.33, 5.62], [3.82, 2.42, 8.45], [9.28, 9.8, 2.36], [5.79, 6.01, 2.66], [7.13, 3.96, 9.04], [4.1, 0.04, 5.06], [6.39, 9.01, 1.4], [9.92, 6.38, 7.69], [2.36, 7.93, 5.02], [6.15, 6.98, 6.35], [8.43, 2.54, 1.66], [1.85, 4.21, 6.34], [6.0, 5.62, 9.34], [8.27, 1.37, 7.49], [2.79, 7.31, 1.97], [6.75, 4.75, 3.5], [0.86, 3.02, 9.75], [7.56, 6.1, 2.57], [5.61, 0.83, 5.53], [0.45, 5.53, 2.38], [2.88, 3.01, 3.01]], "Fe": [[7.92, 8.19, 2.45], [4.9, 8.59, 9.58], [6.34, 5.0, 7.34], [6.98, 10.01, 8.37], [5.17, 3.65, 9.38], [2.0, 2.87, 7.84], [0.45, 7.22, 9.4], [2.12, 5.74, 7.95], [0.26, 4.4, 8.24], [9.0, 3.62, 10.11], [4.55, 5.66, 0.9], [4.83, 9.62, 7.2], [0.72, 7.68, 6.32], [1.05, 2.84, 1.76], [2.27, 1.56, 0.1], [8.87, 4.31, 2.61], [5.75, 9.5, 3.74], [0.72, 9.57, 9.27], [4.79, 0.34, 1.53], [4.87, 1.01, 9.38], [4.79, 4.15, 3.03], [0.44, 9.08, 4.11], [8.33, 9.01, 0.15], [0.19, 2.73, 6.1], [9.02, 6.29, 1.14], [0.18, 5.36, 6.02], [6.81, 2.7, 2.95], [0.78, 5.09, 0.41], [2.35, 9.63, 6.03], [4.15, 2.76, 1.24], [4.0, 4.14, 7.16], [4.48, 6.75, 7.57], [9.76, 0.2, 6.28], [8.37, 3.5, 7.51], [0.68, 7.93, 1.69], [8.18, 6.44, 6.41], [3.44, 3.73, 4.89], [6.66, 7.54, 8.31], [5.96, 3.04, 5.23], [3.78, 1.72, 6.3], [5.36, 5.41, 5.21], [7.4, 0.6, 2.06], [2.62, 8.21, 7.99], [8.95, 8.29, 7.8], [0.08, 1.74, 8.35], [2.79, 4.05, 9.79], [2.75, 0.48, 8.23], [2.76, 5.99, 5.68], [6.71, 7.01, 0.65], [1.58, 6.77, 3.65], [1.09, 0.24, 1.99], [6.99, 8.9, 6.18], [2.82, 9.26, 0.59], [3.94, 6.54, 3.62], [8.22, 9.58, 4.23], [6.7, 7.23, 4.31], [2.75, 6.82, 10.07], [4.54, 1.62, 3.67], [9.56, 1.13, 0.6], [7.09, 2.03, 10.11], [4.86, 7.88, 1.93], [8.34, 5.83, 9.03], [2.57, 5.0, 2.12], [4.45, 8.0, 5.47]], "W": [[6.8, 4.46, 1.12], [8.26, 4.15, 5.03], [0.95, 4.08, 4.06], [9.28, 1.77, 3.7], [9.31, 6.62, 3.97], [1.86, 1.45, 4.33], [6.11, 2.17, 7.48], [3.04, 9.21, 3.3]]}}, "density": {"method": "The volume that VASP's r²SCAN gave after the learned potential's quench.", "known_error": "Against 31 measured amorphous metals it was 3% high on average, and its root-mean-square error in a change was 9%.", "g_per_cm3": 8.58}}